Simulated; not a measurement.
{"material": "amorphous SiO₂/largely crystalline HfO₂ with an oxide layer of 75% Gd and 25% In", "family": "dipole layers between amorphous silica and largely crystalline hafnia", "design": {"dopant": "Gd", "codopant": "In", "share": 25}, "added_cations_1e14_per_cm2": {"Gd": 5.44, "In": 1.81}, "method": "Learned potentials made this structure. NEP89 quenched the two films, and PET-MAD relaxed them, and then, with every mass set to 25 u, melted the middle of the stack at 5000 K, held it at 3200 K for 4.5 ps, cooled it to 1400 K in 9 ps and then to 100 K, and relaxed it. r²SCAN in VASP at 420 eV (PAW, Γ point, dipole correction) then relaxed it for up to 12 steps, towards 0.12 eV/Å. Atoms tagged 0 stayed where the potentials put them, and those tagged 2 moved as one body. A threshold shift is the vacuum step of a blank, which is the same stack with a layer of HfO₂, less this stack's. The learned potential is poor for open 4f shells, so it melted Y in place of Gd, and only the DFT relaxation tells the two apart. There Gd is trivalent, with its 4f electrons held in the core, so their levels are left out of the gap. Our DFT code has no PAW file of Eu, Gd or Yb with 4f in the core, so VASP calculated these cells. The undoped ones are our DFT code's.", "check_against_measurements": "This method missed its check: for six elements, differences between mean shifts were 0.32 V off, where 0.25 was allowed and predicting no change gives 0.44. That supports a large change's direction, and not its size. The other quantities are unchecked. Measured with Gd alone, in other stacks: about −0.35 V from a cap of unknown dose, though +0.11 V without the gate's silicon overlayer (Caraveo-Frescas et al., Applied Physics Letters, 2012). No measured shift was compared for In.", "limits": "There is no silicon channel, gate metal or fixed charge, and the layer was put at the interface by hand. The potentials have no explicit long-range electrostatics. PET-MAD's energies favour large dipoles more than r²SCAN's do, so it probably exaggerates differences between layers. The slab's free faces can set its gap. The melt's height is fixed by an assumed volume for each oxide, which the added thickness mostly repeats.", "note": "This is one small glass. Its step scatters from glass to glass by 0.6 to 1.2 V, depending on the layer, so only the mean of many is a prediction. A state's shares are of its weight inside VASP's PAW spheres, and another division would give other shares.", "zero_of_the_shifts": "The blank only adds HfO₂ to HfO₂, which should shift nothing, yet its vacuum step lies 0.26 ± 0.05 V from that of the stack with no layer, for an unknown cause. So the zero of these shifts is unsure by about that much, and those from the blank were mostly more negative than the measured ones.", "threshold_shift_of_all_cells_V": {"mean": -0.324, "standard_error": 0.075, "cells": 127, "mean_from_the_stack_with_no_layer": -0.064}, "r2SCAN": {"vacuum_step_hafnia_less_silica_eV": -1.318, "slab_gap_eV": 3.835, "highest_filled_state_shares": {"O": 0.94, "Si": 0.0, "Hf": 0.05, "Gd": 0.01, "In": 0.0}, "lowest_empty_state_shares": {"O": 0.39, "Si": 0.03, "Hf": 0.04, "Gd": 0.06, "In": 0.49}, "threshold_shift_V": -0.511, "largest_force_left_eV_per_angstrom": 0.188, "dopants": {"Gd": {"effective_coordination_number": 5.56, "oxygen_bond_angstrom": 2.313, "share_of_its_oxygens_on_Si": 0.41, "share_of_its_oxygens_on_Hf": 0.63}, "In": {"effective_coordination_number": 4.64, "oxygen_bond_angstrom": 2.134, "share_of_its_oxygens_on_Si": 0.7, "share_of_its_oxygens_on_Hf": 0.4}}, "Si_O_Si_bridges": 41, "oxygens_on_one_Si": 14, "O_O_bonds": 0}, "structure_from_the_learned_potentials": {"cell_angstrom": [10.5, 10.5, 29.0], "elements": "O O Si O O Si O O O O Si Si O Si O O Si Si Si O Si O O O Si Si O O O O Si Si O O O O Si O O O O O Si O Si Si O Si O O O O Si O O O O O O O O Si O Si Si Si O O Si O O O O O Hf O O O O O O Hf Hf Hf Hf O Hf Hf O O O O O O O Hf O Hf O O O O O O Hf O Hf Hf O O Hf O Hf O O O O O Hf Hf Hf O O Hf O O O Hf O O O Hf Hf O O Hf O O O O Hf Hf O O Gd O O O O O O Gd O In Gd O O O In Gd Gd O Gd O", "tags": "10011100110111100111001010010100011010000001010000110001011001111111010121122121211112211111222221211221122211222122111111112222111221221211222211111111111111111111", "positions_angstrom": [[2.22, 2.887, 11.419], [4.109, 6.675, 7.276], [1.584, 4.051, 7.8], [8.994, 4.526, 15.316], [6.063, 7.486, 18.994], [2.284, 4.284, 10.661], [2.352, 7.379, 5.523], [8.678, 5.124, 7.417], [4.723, 1.662, 9.938], [8.77, 3.51, 9.524], [1.629, 8.667, 6.244], [9.633, 5.958, 14.848], [1.887, 5.502, 11.682], [1.648, 9.047, 9.398], [4.015, 8.479, 12.392], [1.655, 8.47, 7.87], [7.398, 9.168, 8.333], [3.994, 7.47, 13.732], [9.374, 10.013, 10.548], [6.918, 2.787, 14.476], [3.836, 0.393, 6.101], [2.869, 3.189, 7.332], [3.79, 8.566, 14.93], [0.127, 3.354, 7.635], [5.754, 2.682, 15.578], [7.943, 5.652, 6.053], [7.91, 9.407, 5.233], [0.164, 9.138, 10.05], [6.96, 10.434, 7.413], [2.59, 7.99, 10.22], [5.672, 6.67, 7.696], [6.789, 10.482, 5.792], [5.194, 10.15, 5.551], [2.365, 0.022, 9.552], [9.256, 10.105, 12.179], [5.534, 3.272, 6.458], [1.506, 5.564, 13.234], [0.074, 8.82, 5.756], [6.182, 8.06, 8.392], [6.534, 6.389, 6.365], [7.602, 4.289, 5.18], [2.514, 9.981, 5.85], [3.943, 3.288, 6.102], [4.671, 9.534, 10.028], [9.007, 8.393, 5.958], [4.111, 8.162, 10.765], [3.984, 0.674, 7.707], [2.973, 6.073, 6.27], [8.116, 2.613, 7.083], [3.692, 1.853, 5.348], [1.907, 0.652, 13.532], [1.351, 4.355, 9.372], [9.042, 3.619, 7.931], [3.614, 4.779, 5.448], [7.008, 1.477, 5.147], [3.679, 4.657, 9.936], [8.846, 6.849, 5.406], [6.148, 9.637, 16.832], [8.258, 6.864, 14.627], [8.65, 8.45, 7.557], [5.913, 5.393, 8.664], [3.953, 0.365, 9.307], [9.579, 1.032, 9.962], [8.858, 2.333, 10.61], [5.682, 2.312, 11.092], [5.153, 5.211, 10.107], [1.752, 4.132, 13.974], [5.82, 3.97, 10.98], [7.038, 2.917, 5.917], [7.98, 9.493, 9.819], [1.665, 5.462, 7.022], [7.299, 1.865, 11.0], [0.42, 5.999, 23.846], [9.001, 4.054, 17.999], [2.526, 4.158, 19.766], [8.06, 7.74, 21.837], [5.34, 0.745, 22.033], [9.294, 1.061, 17.833], [8.104, 2.489, 23.792], [1.231, 7.615, 17.993], [0.414, 2.499, 23.851], [4.97, 6.061, 17.861], [2.254, 7.626, 16.228], [5.248, 2.632, 18.587], [2.52, 7.736, 19.613], [0.413, 9.502, 23.853], [6.812, 4.24, 23.419], [7.875, 7.957, 19.706], [9.736, 1.568, 14.65], [3.677, 3.924, 18.079], [5.211, 6.462, 13.712], [6.176, 4.59, 18.745], [8.06, 4.238, 21.834], [8.104, 9.486, 23.798], [5.339, 4.245, 22.029], [1.562, 7.75, 23.424], [0.09, 0.747, 22.035], [2.654, 0.789, 19.757], [2.81, 7.756, 21.837], [3.272, 5.9, 16.507], [6.863, 9.868, 19.561], [8.06, 0.737, 21.839], [5.339, 7.748, 22.031], [5.28, 4.247, 15.852], [5.211, 9.421, 18.509], [0.087, 7.75, 22.037], [4.224, 2.496, 22.318], [6.81, 7.741, 23.422], [6.444, 9.968, 14.078], [1.576, 2.436, 19.539], [1.56, 0.75, 23.427], [8.109, 5.984, 23.792], [9.475, 2.494, 22.321], [9.27, 2.549, 20.279], [5.663, 2.493, 23.846], [2.856, 9.501, 23.797], [6.339, 2.12, 16.965], [1.295, 5.736, 19.662], [7.954, 4.072, 19.69], [7.144, 8.692, 15.482], [9.573, 2.724, 16.448], [6.186, 6.858, 16.42], [3.904, 9.362, 20.219], [8.35, 0.841, 19.655], [2.811, 4.248, 21.833], [2.861, 6.0, 23.787], [2.858, 2.503, 23.795], [9.477, 5.994, 22.32], [0.891, 3.198, 16.611], [6.846, 2.256, 19.704], [1.213, 9.345, 15.916], [9.473, 9.497, 22.324], [6.809, 0.74, 23.424], [9.295, 9.531, 20.143], [5.667, 5.994, 23.843], [4.228, 5.997, 22.315], [3.852, 6.083, 19.911], [0.089, 4.245, 22.035], [8.794, 5.989, 20.058], [1.515, 9.762, 19.268], [1.565, 4.248, 23.422], [4.223, 9.497, 22.322], [5.662, 9.493, 23.85], [2.81, 0.754, 21.84], [10.206, 5.966, 18.15], [4.982, 6.776, 10.655], [3.72, 7.997, 17.894], [8.943, 9.442, 15.642], [9.484, 2.644, 12.065], [4.055, 2.577, 20.287], [4.308, 1.98, 15.214], [0.057, 10.061, 14.226], [2.462, 6.747, 13.911], [0.911, 2.381, 12.928], [10.323, 9.474, 17.668], [0.269, 6.474, 15.915], [10.447, 5.977, 13.416], [4.195, 0.787, 18.39], [6.668, 5.471, 14.911], [7.677, 1.154, 13.27], [2.877, 3.812, 15.93], [8.934, 7.788, 18.054], [4.143, 0.228, 13.848], [5.324, 1.582, 12.483]]}, "structure_after_r2SCAN": {"cell_angstrom": [10.5, 10.5, 29.0], "elements": "O O Si O O Si O O O O Si Si O Si O O Si Si Si O Si O O O Si Si O O O O Si Si O O O O Si O O O O O Si O Si Si O Si O O O O Si O O O O O O O O Si O Si Si Si O O Si O O O O O Hf O O O O O O Hf Hf Hf Hf O Hf Hf O O O O O O O Hf O Hf O O O O O O Hf O Hf Hf O O Hf O Hf O O O O O Hf Hf Hf O O Hf O O O Hf O O O Hf Hf O O Hf O O O O Hf Hf O O Gd O O O O O O Gd O In Gd O O O In Gd Gd O Gd O", "tags": "10011100110111100111001010010100011010000001010000110001011001111111010121122121211112211111222221211221122211222122111111112222111221221211222211111111111111111111", "positions_angstrom": [[2.225, 3.037, 11.5], [4.109, 6.675, 7.276], [1.584, 4.051, 7.8], [8.856, 4.825, 15.155], [5.911, 7.8, 18.905], [2.269, 4.387, 10.665], [2.352, 7.379, 5.523], [8.678, 5.124, 7.417], [4.677, 1.712, 9.942], [8.756, 3.543, 9.512], [1.629, 8.667, 6.244], [9.539, 6.251, 14.691], [1.821, 5.654, 11.597], [1.651, 9.063, 9.388], [4.009, 8.581, 12.346], [1.655, 8.47, 7.87], [7.398, 9.168, 8.333], [3.928, 7.602, 13.688], [9.373, 10.035, 10.503], [7.01, 2.689, 14.595], [3.836, 0.393, 6.101], [2.869, 3.189, 7.332], [3.72, 8.701, 14.879], [0.127, 3.354, 7.635], [5.729, 2.786, 15.56], [7.943, 5.652, 6.053], [7.91, 9.407, 5.233], [0.164, 9.157, 10.022], [6.96, 10.434, 7.413], [2.611, 8.024, 10.204], [5.672, 6.67, 7.696], [6.789, 10.482, 5.792], [5.194, 10.15, 5.551], [2.357, 0.045, 9.554], [9.252, 10.139, 12.124], [5.534, 3.272, 6.458], [1.404, 5.79, 13.132], [0.074, 8.82, 5.756], [6.182, 8.06, 8.392], [6.534, 6.389, 6.365], [7.602, 4.289, 5.18], [2.514, 9.981, 5.85], [3.943, 3.288, 6.102], [4.689, 9.581, 9.992], [9.007, 8.393, 5.958], [4.132, 8.217, 10.74], [3.984, 0.674, 7.707], [2.973, 6.073, 6.27], [8.116, 2.613, 7.083], [3.692, 1.853, 5.348], [1.913, 0.805, 13.453], [1.352, 4.357, 9.366], [9.042, 3.619, 7.931], [3.614, 4.779, 5.448], [7.008, 1.477, 5.147], [3.666, 4.752, 9.947], [8.846, 6.849, 5.406], [5.941, 9.868, 16.661], [8.185, 7.181, 14.532], [8.65, 8.45, 7.557], [5.913, 5.393, 8.664], [3.941, 0.401, 9.304], [9.551, 1.054, 9.906], [8.83, 2.348, 10.573], [5.67, 2.367, 11.063], [5.156, 5.265, 10.113], [1.612, 4.387, 13.93], [5.808, 4.02, 10.981], [7.038, 2.917, 5.917], [7.975, 9.498, 9.81], [1.665, 5.462, 7.022], [7.264, 1.881, 10.916], [0.242, 6.3, 23.691], [8.768, 4.306, 17.829], [2.364, 4.426, 19.624], [7.882, 8.041, 21.682], [5.161, 1.046, 21.877], [9.17, 1.389, 17.706], [7.926, 2.79, 23.636], [1.102, 7.875, 17.884], [0.236, 2.8, 23.696], [4.843, 6.352, 17.826], [2.163, 7.85, 16.146], [5.113, 2.93, 18.53], [2.374, 8.041, 19.491], [0.234, 9.803, 23.697], [6.634, 4.541, 23.264], [7.736, 8.262, 19.55], [9.919, 1.837, 14.599], [3.585, 4.234, 17.986], [5.086, 6.527, 13.666], [6.031, 4.879, 18.66], [7.882, 4.539, 21.678], [7.926, 9.786, 23.642], [5.161, 4.546, 21.874], [1.384, 8.051, 23.268], [-0.089, 1.048, 21.88], [2.514, 1.068, 19.62], [2.632, 8.057, 21.681], [3.231, 6.153, 16.391], [6.74, 10.179, 19.34], [7.882, 1.038, 21.684], [5.161, 8.049, 21.876], [5.278, 4.374, 15.688], [5.06, 9.725, 18.365], [-0.091, 8.051, 21.881], [4.046, 2.796, 22.163], [6.632, 8.041, 23.267], [6.373, 9.958, 13.961], [1.448, 2.703, 19.351], [1.382, 1.051, 23.271], [7.931, 6.285, 23.637], [9.297, 2.795, 22.165], [9.12, 2.852, 20.13], [5.485, 2.794, 23.691], [2.677, 9.802, 23.641], [6.208, 2.301, 17.017], [1.149, 5.982, 19.514], [7.804, 4.369, 19.561], [7.103, 8.896, 15.46], [9.474, 3.007, 16.329], [6.121, 7.068, 16.386], [3.768, 9.663, 20.082], [8.19, 1.157, 19.509], [2.632, 4.549, 21.678], [2.682, 6.301, 23.632], [2.68, 2.804, 23.64], [9.299, 6.295, 22.165], [0.735, 3.653, 16.592], [6.698, 2.573, 19.654], [1.192, 9.589, 15.851], [9.295, 9.798, 22.168], [6.631, 1.041, 23.268], [9.13, 9.836, 19.988], [5.488, 6.294, 23.688], [4.049, 6.298, 22.159], [3.704, 6.376, 19.799], [-0.089, 4.546, 21.88], [8.652, 6.292, 19.9], [1.391, 10.018, 19.178], [1.387, 4.548, 23.266], [4.045, 9.798, 22.166], [5.484, 9.794, 23.694], [2.632, 1.055, 21.684], [10.07, 6.19, 17.968], [5.01, 6.835, 10.646], [3.58, 8.273, 17.792], [8.834, 9.817, 15.502], [9.44, 2.67, 12.02], [3.874, 2.851, 20.159], [4.261, 2.129, 15.189], [0.067, 10.219, 14.1], [2.363, 6.957, 13.813], [0.847, 2.566, 12.965], [10.206, 9.772, 17.555], [0.173, 6.778, 15.753], [10.349, 6.246, 13.263], [4.048, 1.078, 18.276], [6.616, 5.716, 14.877], [7.618, 1.14, 13.219], [2.824, 4.039, 15.829], [8.752, 8.085, 17.867], [4.076, 0.356, 13.845], [5.353, 1.68, 12.485]]}, "run_times": ["melt and quench of 2 cells with the learned potential PET-MAD, 64 runs (164 atoms): 2,525 to 8,018 s each on 4 vCPUs (AMD EPYC, Intel Xeon).", "r²SCAN relaxation in VASP, 128 runs (164 atoms): 1,011 to 12,956 s each on 16 vCPUs (AMD EPYC, Intel Xeon).", "HSE06 single point in VASP, 4 runs (164 atoms): 1,352 to 2,880 s each on 16 vCPUs (AMD EPYC)."]}